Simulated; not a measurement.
{"step": "Rh(CH3C(O)CC(CH3)O)(CO)2* → Rh(CO)2* + CH3C(O)CC(CH3)O*", "face": "RhAl(110)", "about": "Part of a network of reactions for the thermal atomic layer deposition of RhAl on itself. The slab was cut from the crystal at rev-vdW-DF2's lattice (a = 2.990 Å), and is 6.4 Å thick, with its lowest 50% of atoms held and Al and Rh outermost. In rev-vdW-DF2 it had the lowest surface energy of 8 endings of 5 low-index faces that aren't polar, each in its smallest cell, at chemical potentials midway between those of the film's equilibria with its two neighbouring solids. In rev-vdW-DF2's tests of this slab with Cl, CO and an adatom, a finer k-mesh than the energies' moved an energy of adsorption by up to 0.04 eV (2.3%), a wider cell (where the site was the same) by 0.009 eV (0.5%), and more held layers by 0.06 eV (3.7%), where the percentages are of those energies' mean size.", "method": "Plane-wave PAW DFT in our DFT code. rev-vdW-DF2 made the structures and vibrations, from starts that learned potentials proposed, and r²SCAN+rVV10, optB88-vdW and RPBE are single points on those structures. optB88-vdW is close kin to rev-vdW-DF2, so their agreement shows little, and RPBE has no dispersion, so it binds large fragments too weakly. A star marks what is adsorbed. Each fragment is alone in its cell on a clean face, where a film that grows is crowded and rough. Energies are electronic, with no zero-point energy unless they say so. The slab is Al56Rh56, with its lowest 56 atoms held, in a cell of 1.77 nm² by 25 Å, with a dipole correction. Its k-mesh is 2×2 shifted for structures and 2×2 shifted for energies, which are extrapolated from a Gaussian smearing of 0.2 eV. Each energy had a search for lower electronic states. rev-vdW-DF2's also tested for a magnet, and the other methods have spin only where it found one. Wavenumbers are with the slab held still, so by the reduced mass the stretch of a bond to one of its atoms is too low, by up to about half where that atom is much the lighter. Reactants and products are each at their lowest found, and apart, from runs that aren't among those timed here. Atoms count as bonded within 1.22 times the sum of their covalent radii plus 0.1 Å, and hollows of different stacking aren't told apart.", "search": "The learned potential PET-MAD began 32 scans, and refined the lowest, which it also tried at 24 other places. Another learned potential climbed from 32 copies of the lowest tops. DFT tried 3 of the lowest paths, and a lower one may exist. Moves between sites and conformers are taken to be faster than the step. One calculator jumped between all these structures, which is the likely cause of any warning on its trajectory's energy.", "known_errors": ["Against 15 barriers of small molecules on Ru, Rh, Ir and NiAl, derived from measurements (three are those of functionals that match molecular beams, one of them RPBE), the mean absolute error was 0.41 eV (46% of the mean size) in rev-vdW-DF2, 0.50 (55%) in r²SCAN+rVV10, 0.35 (39%) in optB88-vdW and 0.16 (18%) in RPBE. On average rev-vdW-DF2 put the 7 from the gas 0.56 eV (77%) too low, the 5 splittings on the surface 0.29 eV (31%) too low and the 3 recombinations 0.28 eV (22%) too high. In rev-vdW-DF2, 29 differences between them of over 0.2 eV (0.87 on average) were 58% off, and 86% had the right sign. So rev-vdW-DF2 missed our pass mark (0.2 eV and 25%, with differences under 50% off and 85% right in sign). RPBE met it. Trends between faces are barely tested. No measured case had a halogen, a precursor or a large ligand, or was on Mo or a silicide.", "In all 26 whole reactions that were checked against tabulated enthalpies (of metal halides, carbonyls and RuO₄), all four methods put the way from the gaseous precursor to the film too far uphill, by a mean 1.6 to 1.9 eV a molecule (47% to 57% of the mean size). Their spread doesn't show this error, and how it's shared among the steps is unknown.", "A random 162 steps were searched again on PET-MAD alone, about three times as hard and from another seed. In rev-vdW-DF2 its top was over 0.1 eV lower (about 14% of a typical barrier) in 24, and that much higher in 11. Only 10 of the lower ones were converged saddles that lead to the products, and those were at most 0.5 eV lower.", "As a test of the program alone, VASP made r²SCAN+rVV10 single points on the same structures for 1099 steps of smaller fragments without spin. Its barriers differed from our DFT code's by a mean 0.004 eV (0.6% of their mean size), and by at most 0.03."], "outcome": "The top is a saddle that was converged on DFT's forces, with a negative curvature along its mode. DFT relaxations from its two sides gave the structures before and after it. Those could stop at 0.05 eV/Å, so either may be a shelf and no true minimum.", "top_above_the_reactants_eV": {"rev-vdW-DF2": 0.06, "r²SCAN+rVV10": 0.06, "optB88-vdW": 0.04, "RPBE": 0.06, "range": "0.02 eV, of values near zero (0.02 eV without RPBE)"}, "reaction_energy_eV": {"rev-vdW-DF2": -0.54, "r²SCAN+rVV10": -0.61, "optB88-vdW": -0.47, "RPBE": -0.51, "range": "0.14 eV, 26% of their mean size (0.14 eV without RPBE)", "signs": "agree"}, "rates": {"about": "By transition-state theory, at kT/h over the highest in free energy of the top and the two sides, with no tunnelling, diffusion or count of equivalent paths. Where two fragments meet, a constant is per site, and is to be multiplied by both coverages. The adsorbate's atoms vibrate harmonically on a rigid slab, with imaginary modes and those under 50 cm⁻¹ raised to that, which understates the entropy of what is loosely bound.", "°C": [200, 300, 400], "forward": {"rev-vdW-DF2_zero_point_change_to_the_top_eV": 0.0, "rev-vdW-DF2_prefactor_over_the_top_at_300_°C_per_s": "1.7e+12", "log10_rate_constant_per_s": {"rev-vdW-DF2": [11.6, 11.7, 11.8], "r²SCAN+rVV10": [11.6, 11.7, 11.8], "optB88-vdW": [11.8, 11.9, 11.9], "RPBE": [11.6, 11.7, 11.8], "range": [0.2, 0.2, 0.1], "range_without_RPBE": [0.2, 0.2, 0.1]}}, "backward": {"rev-vdW-DF2_zero_point_change_to_the_top_eV": 0.02, "rev-vdW-DF2_prefactor_over_the_top_at_300_°C_per_s": "9.6e+11", "log10_rate_constant_per_s": {"rev-vdW-DF2": [5.4, 6.5, 7.3], "r²SCAN+rVV10": [4.6, 5.9, 6.8], "optB88-vdW": [6.3, 7.3, 8.0], "RPBE": [5.7, 6.8, 7.5], "range": [1.7, 1.4, 1.2], "range_without_RPBE": [1.7, 1.4, 1.2]}}}, "in_rev-vdW-DF2": {"apart": {"Rh(CH3C(O)CC(CH3)O)(CO)2*": "Rh to 1 Al and 2 Rh; O to 1 Al (×2); C to 1 Rh (×2)", "Rh(CO)2*": "Rh to 2 Al and 2 Rh; C to 1 Rh (×2)", "CH3C(O)CC(CH3)O*": "O to 1 Al (×2); C to 2 Rh"}, "along_the_path": {"before": {"eV_against_the_top_on_the_structures_mesh": -0.07, "parting_Rh1–C8_Å": 2.16, "bonded": "Rh to 1 Al and 2 Rh; O to 1 Al (×2); C to 1 Rh (×2)"}, "top": {"eV_against_the_top_on_the_structures_mesh": 0.0, "parting_Rh1–C8_Å": 2.31, "bonded": "Rh to 2 Al and 1 Rh; O to 1 Al (×2); C to 1 Rh (×2)"}, "after": {"eV_against_the_top_on_the_structures_mesh": -0.61, "parting_Rh1–C8_Å": 3.88, "bonded": "Rh to 2 Al and 2 Rh; O to 1 Al (×2); C to 1 Rh (×3)"}}, "at_the_top": {"bonds_to_the_slab_Å": {"Rh1–Al(s)": [2.34, 3.04], "Rh1–Rh(s)": [2.74], "O7–Al(s)": [1.86], "C8–Rh(s)": [2.13], "O14–Al(s)": [1.85], "C17–Rh(s)": [2.0]}, "own_bonds_Å": {"C2–C6": 1.51, "C6–O7": 1.29, "Rh1–C8": 2.31, "C6–C8": 1.44, "C8–C9": 1.45, "C9–C10": 1.51, "C9–O14": 1.3, "Rh1–C15": 1.88, "C15–O16": 1.16, "Rh1–C17": 2.04, "C17–O18": 1.18}, "bader_charge_e": -1.9, "bader_charges_e": {"Rh1": -0.21, "C2": 0.02, "C6": 0.73, "O7": -1.3, "C8": -0.25, "C9": 0.7, "C10": 0.03, "O14": -1.31, "C15": 0.91, "O16": -1.12, "C17": 0.79, "O18": -1.1}, "work_function_eV": {"clean": 5.02, "with_it": 4.69}, "d_band_centre_of_the_bonded_atoms_when_clean_eV": -1.62, "largest_move_of_a_slab_atom_Å": 0.31, "wavenumbers_cm-1": "27i 43 50 60 74 97 99 128 150 166 179 192 210 246 272 274 303 329 342 357 369 375 384 401 464 486 543 568 625 635 805 940 992 995 1001 1008 1244 1298 1333 1342 1350 1369 1411 1424 1445 1449 1805 1967 2938 2952 3018 3026 3062 3087", "structure_Å": "Rh1 0.00 0.00 1.87; C2 -2.91 1.40 4.24; H3 -3.52 0.58 4.62; H4 -3.42 2.36 4.40; H5 -1.97 1.42 4.82; C6 -2.60 1.27 2.77; O7 -2.71 2.39 2.14; C8 -2.30 0.05 2.07; C9 -2.22 -1.23 2.74; C10 -2.02 -1.49 4.21; H11 -1.46 -2.42 4.33; H12 -1.50 -0.68 4.74; H13 -3.01 -1.64 4.68; O14 -2.44 -2.33 2.09; C15 1.01 -1.05 3.07; O16 1.63 -1.65 3.83; C17 0.27 2.03 1.88; O18 0.52 2.71 2.80; Al(s) 2.26 0.85 0.03; Al(s) -0.14 -0.96 -0.27; Rh(s) -0.12 1.92 -0.08; Al(s) -2.63 2.66 0.30; Rh(s) -2.53 0.06 -0.05; Al(s) -2.59 -2.54 0.25"}}, "notes": ["Whatever has over nine atoms other than H is in a wider cell than the rest. Each energy is taken against its own cell's clean slab."], "run_times": ["a search for a fragment's poses with the learned potential PET-MAD (130 atoms): 1,262 s on 16 vCPUs (AMD EPYC).", "a search for a step's saddles with the learned potential PET-MAD (130 atoms): 2,212 s on 16 vCPUs (Intel Xeon).", "rev-vdW-DF2 search for a saddle and its ends in our DFT code, with the learned potential PET-MAD choosing the steps, 2 runs (130 atoms): 817 to 4,790 s each on 16 vCPUs (AMD EPYC, Intel Xeon).", "rev-vdW-DF2 relaxation of a slab in our DFT code (112 atoms): 67 s on 16 vCPUs (AMD EPYC).", "rev-vdW-DF2 single point on a slab in our DFT code, with a search for lower electronic states, 3 runs (112 to 130 atoms): 44 to 496 s each on 16 vCPUs (AMD EPYC).", "r²SCAN+rVV10 single point on a slab in our DFT code, with a search for lower electronic states, 2 runs (112 to 130 atoms): 188 to 207 s each on 16 vCPUs (AMD EPYC).", "optB88-vdW single point on a slab in our DFT code, with a search for lower electronic states, 2 runs (112 to 130 atoms): 58 to 82 s each on 16 vCPUs (AMD EPYC).", "RPBE single point on a slab in our DFT code, with a search for lower electronic states, 2 runs (112 to 130 atoms): 45 to 49 s each on 16 vCPUs (AMD EPYC).", "searches for saddles and their ends with a learned potential, and not DFT (130 atoms): 44 s on one shared H100.", "rev-vdW-DF2 force constants of an adsorbate by finite differences in our DFT code, 3 runs (130 atoms): 871 to 1,081 s each on 16 vCPUs (AMD EPYC)."]}